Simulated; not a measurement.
{"defect": "H in place of O", "place": "2.3 Å from the electrode's outer plane at interface 1", "stack": "amorphous Ta₂O₅ between TiN(001) electrodes with 5.2 more O per nm²", "series": ["H in place of O, in a stack of amorphous Ta₂O₅ between TiN(001) electrodes with 5.2 more O per nm², by its depth", "Impurities in place of O at interface 1, in a stack of amorphous Ta₂O₅ between TiN(001) electrodes with 5.2 more O per nm², by the element", "H in place of O at the interface, for amorphous Ta₂O₅ between electrodes, by the electrode"], "model": "The clean cell has 282 atoms and an area of 116 Å², with sides of 10.8 and 10.8 Å. It repeats the electrode and the oxide with no vacuum, so it's a shorted capacitor with two interfaces, whose outer planes of metal are 21.3 Å apart. The electrode is 5 atomic planes of rock-salt TiN(001). It has r²SCAN's lattice. The oxide has 6 O atoms beyond its formula for each interface. So thin a glass lies partly in layers along the electrodes. The learned potential PET-MAD melted the oxide and cooled it over 19 ps to its bulk's density, with springs that kept the electrode whole and the layers from mixing. r²SCAN took the lowest of 3 such stacks, tried 28 local disturbances on it (none of the last round lowered it by over 0.06 eV), and relaxed its atoms and period. It is one model, and a real interface has many structures. A barrier comes from a straight line through the oxide's inner potentials, extended towards the metal, though in a glass they can bend. ", "method": "Plane-wave PAW DFT, with waves that fade out about a cutoff of 510 eV and end at 561, a shifted 2×2×1 k-mesh and 0.2 eV of Gaussian smearing, extrapolated to none. The meta-GGA r²SCAN relaxed all the atoms. The screened hybrid HSE06, the meta-GGA LAK and the GGA PBEsol are single points on its structures. Each functional's last run had a search for lower electronic states, and a free spin unless a note says otherwise. A hybrid gives the oxide the widest gap of these, and is the least suited to the metal. The learned potential PET-MAD relaxed 13 starts at this site. r²SCAN relaxed 3 of the resulting forms. Before r²SCAN's lowest form was chosen, another learned potential relaxed 64 distortions of the best so far, and r²SCAN relaxed 3 of the new forms that it gave. The lattice is the clean stack's. Every formation energy includes r²SCAN's step to a 4×4×1 mesh, which is +0.15 eV. The oxide's band edges are its bulk's in the same functional, lined up by the potential at its inner atoms. A glass's lie in the tails of its bands. The cell is neutral, so any charge on the defect comes from the electrodes, whose Fermi level sets it. Every value is for this cell's 8.6 × 10¹³ defects per cm², with no correction to a lone defect. Inside the oxide that density favours smaller charges, lowers a positive defect's levels and raises a negative one's. No value has vibrations or temperature.", "known_errors": "Against 10 measured barriers for electrons, in stacks with stoichiometric interfaces, HSE06 was 1.34 eV off on average (42% of their size), mostly too low. That failed our check, as it did no better between like cases than predicting no change. Against 8 measured barriers for electrons, in stacks with oxidised interfaces, HSE06 was 0.80 eV off on average (25% of their size), mostly too low. That failed our check, as it did no better between like cases than predicting no change. A defect's shift of the barrier had the measured sign in 9 of 9 cases in HSE06, as a median over sites, though 7 of those medians were under 0.1 eV. No formation energy or size of a shift was checked. Where this model's barriers differ from a real gate's, a defect inside the oxide can take another charge there, and its energy differs by about its charge times that. In r²SCAN, doubling the cell's area (at one k-point) lowered the formation energies of charged defects inside the oxide by 0.07 to 0.21 eV in HfO₂ (four cases, averaging 3.5% of their mean size) and by 0.4 to 0.5 eV in SiO₂ (three, 23%). It moved two in amorphous Al₂O₃ by −0.1 and +0.7 eV, the second of which had rebuilt the small cell's glass, and two at an interface by up to 0.06 eV. A harder search, from other random starts, agreed within 0.02 eV in 22 of 23 sampled cases, and lowered one O vacancy in a glass by 1.4 eV (23%). Both used only PET-MAD. Further starts from another learned potential lowered 5 of 50 cases by over 0.1 eV, by a median of 0.4 eV (19%) and up to 4.8, and the method says whether this case had those. No search annealed, so a lower form can still be missed, above all in a glass.", "notes": ["In r²SCAN the bonding also changed over 5 Å from the defect (Ta224–O273, Ti117–O250 and O194–Ta224), which is particular to this model, and the bands' shifts include that dipole. Atoms there moved by up to 0.9 Å, so in another cell the energy could differ by half an eV or more."], "conventions": "A formation energy exchanges atoms with H₂ molecules and O₂ molecules. Edges and peaks count from the Fermi level, and the near atoms' places from the defect, with z rising through the oxide from interface 1 to 2. The barrier runs from the Fermi level to the oxide's conduction edge. The bands' shift fades towards a far electrode because the two are shorted. The barrier's shift follows that of the bands back to the nearer interface, and a positive one raises the electrode's effective work function. A peak is one in the density of Kohn–Sham states on the oxide's atoms near the defect, between −5 and +2.8 eV, and isn't a charge transition level. An orbital of both spins that lay wholly on those atoms would count as two states.", "the_site_in_the_clean_stack_in_r²SCAN": [{"atom": "O234", "bonds_angstrom": ["Ti 1.84", "Ta 1.89"], "bader_charge": -1.15}], "electron_barrier_of_the_clean_interface_eV": {"HSE06": 1.35, "LAK": 1.17, "r²SCAN": 1.09, "PBEsol": 0.96}, "agreement_of_the_functionals": {"formation_energy": "the same sign in all, with a spread of 1.01 eV, or 26% of its mean size", "shift_of_the_barrier": "the same sign in all, with a spread of 0.08 eV, or 56% of its mean size"}, "relaxed_structure": {"r²SCAN": {"bonds_angstrom": {"H283": {"O275": 0.97}}, "new_bonds_between_host_atoms_angstrom": {"O164–Ta237": 2.67, "Ta224–O273": 2.26}, "broken_bonds_angstrom": {"Ti117–O250": 2.92, "O194–Ta224": 3.46, "Ta228–O276": 3.29}, "largest_move_of_a_host_atom_angstrom": {"within 5 Å": 1.08, "beyond": 0.9}, "near_atoms_angstrom": {"H283": [0.0, 0.0, 0.0], "O275": [0.92, -0.29, -0.11], "O271": [-1.59, 1.48, -0.3], "O131": [0.38, 1.92, 1.67], "Ta226": [2.03, 1.26, 1.05], "Ti119": [1.0, -0.55, -2.37], "O185": [-0.08, -0.79, 2.54], "N115": [-1.07, -0.97, -2.41], "Ti130": [-1.53, 1.16, -2.08], "N127": [0.55, 1.51, -2.49], "Ta157": [0.22, -2.46, 1.76], "O247": [2.61, 1.87, -0.53], "O209": [-1.25, -2.93, 0.72], "Ta237": [-1.09, 2.96, 0.99], "O264": [0.01, 3.57, -0.43], "O170": [-1.98, 1.65, 2.56], "O269": [3.22, -0.12, 1.71]}}}, "other_minima_without_the_electronic_search": {"r²SCAN": [{"eV_higher": 0.15, "bonded_to": "one Ta and one Ti"}, {"eV_higher": 0.2, "bonded_to": "one O"}, {"eV_higher": 0.3, "bonded_to": "one O"}, {"eV_higher": 0.41, "bonded_to": "one N"}, {"eV_higher": 0.53, "bonded_to": "one N"}]}, "electrons": {"HSE06": {"oxide_edges_nearest_the_defect_in_the_clean_stack_eV": {"valence": -3.42, "conduction": 1.37}, "those_edges_as_the_layer_of_defects_shifts_them_eV": {"valence": -3.68, "conduction": 1.1}, "peaks_that_it_adds_in_that_gap": "none found", "bader_electrons_gained_by_the_electrode": 1.2, "bader_charges": {"H283": 0.59, "O275": -1.32}, "their_changes_from_the_clean_stack": {"O275": -0.14}, "spin_on_the_near_atoms_muB": 0.0, "shift_of_the_oxide's_bands_eV_by_distance_from_that_interface": {"5 Å": -0.25, "8 Å": -0.13, "11 Å": -0.1, "14 Å": -0.08, "17 Å": -0.07}}, "LAK": {"oxide_edges_nearest_the_defect_in_the_clean_stack_eV": {"valence": -2.73, "conduction": 1.18}, "those_edges_as_the_layer_of_defects_shifts_them_eV": {"valence": -2.97, "conduction": 0.94}, "peaks_that_it_adds_in_that_gap": "none found", "bader_electrons_gained_by_the_electrode": 1.19, "bader_charges": {"H283": 0.58, "O275": -1.31}, "their_changes_from_the_clean_stack": {"O275": -0.13}, "spin_on_the_near_atoms_muB": 0.0, "shift_of_the_oxide's_bands_eV_by_distance_from_that_interface": {"5 Å": -0.24, "8 Å": -0.11, "11 Å": -0.08, "14 Å": -0.07, "17 Å": -0.05}}, "r²SCAN": {"oxide_edges_nearest_the_defect_in_the_clean_stack_eV": {"valence": -2.62, "conduction": 1.1}, "those_edges_as_the_layer_of_defects_shifts_them_eV": {"valence": -2.84, "conduction": 0.88}, "peaks_that_it_adds_in_that_gap": "none found", "bader_electrons_gained_by_the_electrode": 1.14, "bader_charges": {"H283": 0.58, "O275": -1.3}, "their_changes_from_the_clean_stack": {"O275": -0.15}, "spin_on_the_near_atoms_muB": 0.0, "shift_of_the_oxide's_bands_eV_by_distance_from_that_interface": {"5 Å": -0.21, "8 Å": -0.1, "11 Å": -0.07, "14 Å": -0.06, "17 Å": -0.05}}, "PBEsol": {"oxide_edges_nearest_the_defect_in_the_clean_stack_eV": {"valence": -2.29, "conduction": 0.97}, "those_edges_as_the_layer_of_defects_shifts_them_eV": {"valence": -2.47, "conduction": 0.79}, "peaks_that_it_adds_in_that_gap": "none found", "bader_electrons_gained_by_the_electrode": 1.07, "bader_charges": {"H283": 0.58, "O275": -1.26}, "their_changes_from_the_clean_stack": {"O275": -0.17}, "spin_on_the_near_atoms_muB": 0.0, "shift_of_the_oxide's_bands_eV_by_distance_from_that_interface": {"5 Å": -0.17, "8 Å": -0.07, "11 Å": -0.04, "14 Å": -0.05, "17 Å": -0.04}}}, "run_times": ["search of the defect's forms with the learned potential PET-MAD (282 atoms): 257 s on 16 vCPUs (Intel Xeon).", "relaxation with r²SCAN, 8 runs (282 atoms): 140 to 2,673 s each on 16 vCPUs (AMD EPYC, AMD EPYC 9755, Intel Xeon, Intel Xeon 6975P-C, Intel Xeon Platinum 8375C).", "single point with r²SCAN, 4 runs (282 atoms): 389 to 1,853 s each on 32 vCPUs (AMD EPYC, AMD EPYC 9755, Intel Xeon).", "relaxations with a learned potential, and not DFT (282 atoms): 8 s on one shared H100.", "single point with HSE06 (282 atoms): 228 s on one H200.", "run in the DFT code that needed a larger machine (282 atoms): 6,284 s on 60 vCPUs (Intel Xeon).", "single point with HSE06 (282 atoms): 249 s on one H100.", "single point with LAK, 2 runs (282 atoms): 669 to 2,221 s each on 32 vCPUs (AMD EPYC, AMD EPYC 9755).", "single point with PBEsol, 2 runs (282 atoms): 450 to 3,133 s each on 32 vCPUs (AMD EPYC, Intel Xeon)."]}